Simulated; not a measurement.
{"formula": "GeI2", "space_group": "P-3m1", "property": "an insulator's quasiparticle gap, with spin–orbit coupling", "method": {"name": "G₀W₀ with spin–orbit coupling, starting from the crystal as relaxed in r²SCAN+rVV10", "program": "dft", "run_in": "G₀W₀ with spin–orbit coupling", "as_run": ["G₀W₀ from r²SCAN, by the DFT code, on the structure that r²SCAN+rVV10 relaxed in the DFT code, with the screening's full dependence on frequency and without phonons. Each band edge is then moved as spin–orbit coupling moves it in r²SCAN."], "by_quantity": ["band gap, least direct gap: G₀W₀ from r²SCAN, plus r²SCAN's shift by spin–orbit coupling"], "in_general": "One step of many-body perturbation theory corrects the band edges, usually r²SCAN's. With elements beyond Ni, each then moves as spin–orbit coupling moves it in r²SCAN. Excitons and phonons are left out. On 23 heavy-atom crystals it missed measured gaps by 0.2 eV on average and 0.9 at worst, mostly too wide. Beyond those, CsF's was 0.8 too narrow. Copper's filled d levels make gaps about 1 eV too narrow, probably partly because our basis is incomplete. The DFT code calculates the quasiparticle levels, and r²SCAN's with and without the coupling. Our own scripts extrapolate the first in plane waves and k-points, interpolate them onto the crystal's denser bands, and add the coupling's effect.", "caveats": ["No parameter was fitted to measurement, but r²SCAN is G₀W₀'s usual start here because it came nearest to measured gaps in tests, which may have included this crystal."]}, "notes": ["G₀W₀ from r²SCAN, by the DFT code, on the structure that r²SCAN+rVV10 relaxed in the DFT code, with the screening's full dependence on frequency and without phonons. Each band edge is then moved as spin–orbit coupling moves it in r²SCAN."], "caution": "Some of these results are doubtful; see the notes after them.", "values": {"band_gap_by_G₀W₀_plus_r²SCAN's_shift_by_spin–orbit_coupling_in_eV": 2.74, "least_direct_gap_by_G₀W₀_plus_r²SCAN's_shift_by_spin–orbit_coupling_in_eV": 2.74, "excess_of_the_least_direct_gap_over_the_band_gap_by_G₀W₀_plus_r²SCAN's_shift_by_spin–orbit_coupling_in_eV": 0}, "structure": {"cell": {"a": 4.223, "c": 6.895}, "sites": [["Ge", "1a", 0, 0, 0], ["I", "2d", "1/3", "2/3", 0.2534]], "relaxed_in": "r²SCAN+rVV10", "starting_structure": "a calculated one from the Materials Cloud three-dimensional crystals database, as copied in the data set Massive Atomic Diversity"}, "notes_on_the_results": {"notes": ["Band gap in G₀W₀, with spin–orbit coupling: 2.74 eV, direct, at A. Without the coupling the band gap is 2.86 eV. The steps and the error that follow are of that gap.", "In r²SCAN without rVV10, G₀W₀'s two edge states lie 2.22 eV apart. With bare exact exchange in place of r²SCAN's exchange and correlation they would lie 7.5 eV apart, so screening takes back 4.6 eV. The quasiparticles' weights Z are 0.77 at the top and 0.79 at the bottom.", "Convergence: 72 k-points, with the screening and the empty bands cut off at 100 eV, give an unconverged 2.81 eV. Extrapolating the mesh, from 24 and 72 points, changes that by 0.00 eV. Extrapolating the basis, by runs with harder PAW files and cutoffs of up to 260 eV on a coarser mesh, and by a remainder that is fitted to higher cutoffs in small cells, changes it by +0.06 eV. An edge lies between the mesh's points, where the correction is interpolated. The numerical error is about ±0.06 eV, mostly from the basis."], "on_the_method": {"caveats": ["An edge lies between the mesh's points, where the correction is interpolated. The numerical error is about ±0.06 eV, mostly from the basis."], "uncertainty_of_the_calculation": {"band gap": "0.06 eV"}}}, "run_times": {"this_calculation": ["G₀W₀@r²SCAN quasiparticle energies with their ground state, 6 runs (3 atoms): from 4 s (2×2×2 k-mesh, 266 bands, 100 eV screening cutoff) to 24 s (2×2×2 k-mesh, 1,038 bands, 260 eV screening cutoff) on 4 vCPUs (AMD EPYC), summing to 63 s.", "r²SCAN+rVV10 single point with band energies, 2 runs (3 atoms, 144 k-points): 4 s (bands at 10 k-points) and 4 s (bands at 2 k-points) on 4 vCPUs (AMD EPYC).", "r²SCAN single point, 2 runs (3 atoms): 5 s (144 k-points) and 5 s (450 k-points) on 4 vCPUs (AMD EPYC).", "r²SCAN single point with band energies, 5 runs (3 atoms, 144 k-points): from 4 s (bands at 70 k-points) to 5 s (bands at 15 k-points) on 4 vCPUs (AMD EPYC), summing to 21 s.", "r²SCAN+SOC single point with band energies (3 atoms, 144 k-points, with a search for the band edges over many further k-points): 23 s on 4 vCPUs (Intel Xeon).", "Together these used 8.3 vCPU-minutes."]}}